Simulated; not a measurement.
{"formula": "Cs2CaGeCl6", "space_group": "Fm-3m", "property": "relaxed structure and formation energy", "method": {"name": "r²SCAN+rVV10", "program": "dft"}, "notes": ["A learned potential took the relaxation's first steps, and DFT finished it. No distortion of lower symmetry was looked for, except any that an order of spins or orbitals brings, so the crystal may be unstable against one.", "The hull is built from a list of measured and predicted phases of these elements, in the same method. Most of those were relaxed by a learned potential and then loosely by DFT, which in a few left the potential's cell as it was.", "The formation energy is relative to bcc Cs, fcc Ca, diamond Ge and Cl₂ molecules.", "Our list of phases has no other structure of this formula, so none was compared.", "The gap of a halide in r²SCAN+rVV10 is typically 25 to 35% too narrow, by our tests."], "values": {"formation_energy_eV_per_atom": -2.115, "energy_above_hull_meV_per_atom": 30, "cohesive_energy_eV_per_atom": 3.69, "band_gap_eV": 4.08, "gap_is_direct": true, "least_direct_gap_eV": 4.08, "density_g_per_cm3": 3.26, "volume_Å3_per_atom": 30.1, "magnetic_order": "none", "dimensions_of_bonding": 3, "is_polar": false, "nearest_neighbours_Å": {"Ge–Cl": 2.63, "Ca–Cl": 2.69, "Cs–Cl": 3.76}, "neighbours": {"Cs": "12 Cl at 3.76 Å [CsCl₁₂ cuboctahedron]", "Ca": "6 Cl at 2.69 Å [CaCl₆ octahedron]", "Ge": "6 Cl at 2.63 Å [GeCl₆ octahedron]", "Cl": "1 Ge at 2.63 Å, 1 Ca at 2.69 Å and 4 Cs at 3.76 Å"}, "lowest_mixture_of_other_formulas": [{"formula": "CsCaCl3", "space_group": "Pm-3m", "share_of_atoms": 0.5, "formation_energy_eV_per_atom": -2.691, "structure_is_from": "the Materials Project"}, {"formula": "CsGeCl3", "space_group": "R3m", "share_of_atoms": 0.5, "formation_energy_eV_per_atom": -1.599, "structure_is_from": "the Materials Project"}], "energy_above_that_mixture_meV_per_atom": 30}, "structure": {"cell": {"a": 10.638}, "sites": [["Cs", "8c", 0.25, 0.25, 0.25], ["Ca", "4a", 0, 0, 0], ["Ge", "4b", 0.5, 0.5, 0.5], ["Cl", "24e", 0.2525, 0, 0]], "relaxed_in": "r²SCAN+rVV10", "before_relaxation": {"source": "a calculated one from the Alexandria database", "space_group": "Fm-3m", "cell": {"a": 10.842}, "sites": [["Cs", "8c", 0.25, 0.25, 0.25], ["Ca", "4a", 0, 0, 0], ["Ge", "4b", 0.5, 0.5, 0.5], ["Cl", "24e", 0.2525, 0, 0]]}}, "notes_on_the_results": {"notes": ["Through its 6 Cl, Ca shares corners with 6 Ge. Through its 6 Cl, Ge shares corners with 6 Ca. That count leaves out Cs.", "No moments survive from a start with parallel spins.", "The band gap is direct, at L."], "on_the_method": {"known_error": "On compounds with a large volume per atom in our tests, it missed measured formation enthalpies by 0.06 eV per atom and volumes by 1.7% on average. Its competing phases and elements may have used any of our builds. Put on one zero, their energies agreed within 0.13 meV per atom in nine of ten, but about one magnetic run in fifty ended in another state."}}, "run_times": {"relaxation_and_ground_state": ["The learned potential PET-MAD, first guess at the structure, which DFT may not use (10 atoms): 9 s on 4 vCPUs (Intel Xeon).", "r²SCAN+rVV10 single point, 2 runs (10 atoms): 9 s (3×3×3 k-mesh, spin-polarised) and 9 s (5×5×5 k-mesh) on 4 vCPUs (Intel Xeon).", "r²SCAN+rVV10 relaxation (10 atoms, 3×3×3 k-mesh, 5 steps): 12 s on 4 vCPUs (Intel Xeon).", "r²SCAN+rVV10 single point with band energies, 2 runs (10 atoms, 3×3×3 k-mesh): 6 s (bands at 3 k-points) and 10 s (bands at 21 k-points) on 4 vCPUs (Intel Xeon).", "Together these used 3.7 vCPU-minutes."]}}